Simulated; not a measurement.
{"formula": "Sr2DyNbO6", "space_group": "P2_1/c", "property": "point defect", "of": {"defect": "Dy on Sr's site"}, "method": {"name": "HSE06 supercell at one k-point, with the atoms held where r²SCAN left them after a search in PBEsol, and corrected for its size, with the 4f electrons of Dy held in the core, as many as Dy³⁺ has", "program": "VASP 6.6.1, with our DFT code for the band gap and the permittivities, and pydefect 0.10.1 for the correction", "known_error": "This sort of defect wasn't checked systematically, but donors' levels deeper than 0.1 eV were 0.3 eV from measured ones on average, and anion vacancies' 0.5 eV; any level at which the 4f shell of Dy gains or loses an electron is missing, and so is any charge that needs one."}, "notes": ["Charges from +1 to −1 were calculated, in a supercell of 80 atoms whose images lie 11.6 Å apart. There, at one mean-value k-point, away from Γ, VASP relaxed ten defect structures with PBEsol, and then, with r²SCAN, the best at each charge that the defect held. A relaxation stops, often at its first step in the second functional, once it is predicted to gain under 4 meV more in the first or 8 meV in the second, and that gain is counted. One that runs out of steps may have up to 50 meV left. The size correction (after Kumagai and Oba) uses a static permittivity of 29 to 35 by axis.", "Only the nearest neighbours are listed, so longer bonds may be left out.", "In such a compound of Nb, HSE06's gap may be too wide as well as too narrow, and the levels' depths err with it.", "The remaining notes are on the crystal's structure and ground state.", "Dy is calculated as trivalent, with its 4f electrons held in the core, so their moment and levels are left out. Its PAW file is pslibrary's, regenerated with an added f projector that was set by agreement with VASP.", "The gap in r²SCAN is usually too narrow, but the 4f levels that are left out, above all Pr's and Tb's, can really lie inside a wide gap, and make the real one narrower still."], "caution": "Some of these results are doubtful; see the notes after them.", "structure": {"cell": {"a": 5.806, "b": 5.887, "c": 10.067, "beta": 125.01}, "sites": [["Sr", "4e", 0.2583, 0.0375, 0.7496], ["Dy", "2a", 0, 0, 0], ["Nb", "2d", 0.5, 0, 0.5], ["O", "4e", 0.1837, 0.0243, 0.2654], ["O", "4e", 0.2676, 0.6968, 0.0416], ["O", "4e", 0.351, 0.2253, 0.0453]], "relaxed_in": "r²SCAN", "starting_structure": "a calculated one from the Open Quantum Materials Database"}, "values": {"host_band_gap_eV": 4.87, "stable_charges": [1, 0], "further_charges_may_be_stable": true, "transition_levels": [{"charges": "+1/0", "above_valence_band_eV": 4.44, "below_conduction_band_eV": 0.43}]}, "ground_state": {"method": "r²SCAN", "program": "our DFT code", "energy_above_hull_meV_per_atom": 0, "magnetic_order_without_4f_moments": "none"}, "notes_on_the_results": {"notes": ["VASP then ran HSE06 on two of the defect's structures and on the perfect cell, with the atoms held. Those are the states that were stable in r²SCAN or might become so, and the hybrid hasn't tested any other charge. The valence-band top is the perfect cell's highest level, moved by r²SCAN's step from its k-point to the true top, and the gap of 4.9 eV is HSE06's by our DFT code. The 4f electrons of Dy are held in the core, so any band edge, level or trapping that they would bring is left out.", "As the Fermi level rises through the gap, the defect's charge goes from +1 to 0. (+1/0) lies 4.44 eV above the valence-band top and 0.43 eV below the conduction-band bottom. No negative state was found to be stable in the gap (but no starting structure put a second electron into the first one's distortion).", "Counting from the valence-band top, the study from r²SCAN's energies, in the same gap, has (+1/0) at 4.25 eV. That study's energy at a charge of 0 isn't plain r²SCAN's, whose self-interaction tends to spread a carrier. The trapped electron's energy is taken from its orbital, as calculated in the same structure without that carrier.", "At a charge of +1, it has 8 O at 2.32 to 2.93 Å, where Sr had 8 O at 2.51 to 2.92 Å. At a charge of 0, with one unpaired electron and 85% of the atoms' spin on one Nb, it has 8 O at 2.27 to 2.98 Å, where Sr had 8 O at 2.51 to 2.92 Å.", "With self-interaction taken out, the study in r²SCAN traps an electron 0.62 eV from the conduction-band bottom, at a charge of 0. Methods can differ by half an eV or more on such a carrier, even on one structure.", "At a charge of −1 the extra electrons spread widely from each of the search's usual starting structures that settled in PBEsol, whose conduction band lies too low. So four distorted starting structures were relaxed again at a k-point where that band lies 0.14 eV higher. None gave a settled structure with those electrons localised in the gap. A DX centre isn't ruled out."]}, "run_times": {"this_property": ["Our DFT code, r²SCAN single point (20 atoms, 36 k-points): 15 s on 4 vCPUs (AMD EPYC).", "Our DFT code, HSE06 single point with band energies (20 atoms, 24 k-points, bands at 5 k-points): 1.9 min on 16 vCPUs (AMD EPYC).", "Our DFT code, r²SCAN single point with band energies (20 atoms, 64 k-points, bands at 4 k-points): 21 s on 4 vCPUs (AMD EPYC).", "Our DFT code, r²SCAN DFPT Γ-point phonons, permittivity and Born charges with their ground state (20 atoms, 36 k-points, 144-point k-mesh for the field's response in a reduced basis): 8.5 min on 16 vCPUs (AMD EPYC).", "pydefect, finite-size charge corrections, 18 runs: 2 to 4 s each on 4 vCPUs, summing to 50 s.", "Its runs, timed or not, include those on the perfect crystal, and the semilocal search for the defect's structures."]}}